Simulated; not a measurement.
{"formula": "AgCrHfS4", "space_group": "Imma", "property": "band gap", "method": {"name": "HSE06, without phonons or spin–orbit coupling, but for the values that name the coupling", "program": "dft", "known_error": "In our tests on 44 magnetic insulators of 3d metals, HSE06 missed the measured gap, mostly an edge of absorption, by 0.7 eV on average, and was usually too wide."}, "notes": ["Whether the gap is direct is judged in the zone of the magnetic cell, which is twice as large as the crystal's primitive cell and folds its bands.", "HSE06 can open a false gap in a magnetic chalcogenide, pnictide or intermetallic compound of V, Cr, Fe, Co or Ni that is really a metal, or make a real gap far too wide: in one of our tests three times the measured one.", "That is with the moments along c, and is only an estimate, since a magnet's band edges may be other states in the two methods.", "The remaining notes are on the crystal's structure and ground state.", "r²SCAN can choose the wrong magnetic order, or give one to a crystal that really has none."], "caution": "The crystal's structure or ground state is in some doubt; see the notes after the results.", "structure": {"cell": {"a": 7.366, "b": 7.474, "c": 10.364}, "sites": [["Ag", "4e", 0, 0.25, 0.6372], ["Cr", "4c", 0.25, 0.25, 0.25], ["Hf", "4a", 0, 0, 0], ["S", "8h", 0, 0.0351, 0.2439], ["S", "8i", 0.235, 0.25, 0.0131]], "relaxed_in": "r²SCAN", "starting_structure": "a calculated one from the Materials Project"}, "values": {"band_gap_eV": 1.62, "gap_type": "direct", "least_direct_gap_eV": 1.62, "band_gap_with_spin_orbit_eV": 1.61}, "ground_state": {"method": "r²SCAN", "program": "dft", "energy_above_hull_meV_per_atom": 3, "band_gap_eV": 1.05, "band_gap_with_spin_orbit_eV": 1.04, "magnetic_order": "antiferromagnetic"}, "notes_on_the_results": {"notes": ["The gap with spin–orbit coupling is HSE06's, less the 0.01 eV that the coupling takes from the gap in r²SCAN on this structure.", "The remaining notes are on the crystal's structure and ground state.", "The crystal's relaxation began in space group I2_12_12_1 with 14 atoms in the primitive cell, and ended within 0.03 Å of the higher symmetry of space group Imma.", "Learned potentials relaxed some other structures of this formula and put them higher, and DFT didn't calculate them, so one may still be lower."]}, "run_times": {"this_property": ["HSE06 single point with band energies (28 atoms, 18 k-points, bands at 6 k-points, spin-polarised): 68 s on 32 vCPUs (AMD EPYC)."]}}